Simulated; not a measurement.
{"formula": "Sr2ScTaO6", "space_group": "P2_1/c", "property": "point defect", "of": {"defect": "La on Sr's site"}, "method": {"name": "r²SCAN supercell at one k-point, searched from several starting structures in PBEsol, corrected for its size, and set against HSE06's band edges", "program": "VASP 6.6.1, with our DFT code for the band edges and the permittivity, and pydefect 0.10.1 for the correction"}, "notes": ["Charges from +1 to −1 were calculated, in a supercell of 80 atoms whose images lie 11.4 Å apart. There, at one mean-value k-point, away from Γ, VASP relaxed ten defect structures with PBEsol, and then, with r²SCAN, the best at each charge that the defect held. A relaxation stops, often at its first step in the second functional, once it is predicted to gain under 4 meV more in the first or 8 meV in the second, and that gain is counted. One that runs out of steps may have up to 50 meV left. The size correction (after Kumagai and Oba) uses a static permittivity of 30 to 36 by axis.", "Only the nearest neighbours are listed, so longer bonds may be left out. In such a compound of Ta, HSE06's gap may be too wide as well as too narrow, and the levels' depths err with it. The edges' error also passes into the formation energies of charged states, and of those with a shallow or localised carrier.", "The remaining notes are on the crystal's structure and ground state.", "In a wide-gap oxide of Ti, V, Nb, Ta, Mo or W, the gap in r²SCAN is typically 0 to 15% below the measured edge of absorption, by our tests."], "caution": "Some of these results are doubtful; see the notes after them.", "structure": {"cell": {"a": 5.703, "b": 5.704, "c": 9.862, "beta": 125.28}, "sites": [["Sr", "4e", 0.2539, 0.0201, 0.7499], ["Sc", "2a", 0, 0, 0], ["Ta", "2d", 0.5, 0, 0.5], ["O", "4e", 0.197, 0.0098, 0.2569], ["O", "4e", 0.2619, 0.7173, 0.0309], ["O", "4e", 0.3153, 0.2299, 0.0316]], "relaxed_in": "r²SCAN", "starting_structure": "a calculated one from the Materials Project"}, "values": {"host_band_gap_eV": 5.09, "stable_charges": [1, 0], "further_charges_may_be_stable": true, "transition_levels": [{"charges": "+1/0", "above_valence_band_eV": null, "below_conduction_band_eV": null}], "formation_energy_with_fermi_level_at_valence_band_top_eV": {"+1": -4.25, "0": null}, "formation_energy_with_fermi_level_in_mid_gap_eV": -1.7, "growth_for_these_energies": {"favours_the_defect": "most", "chemical_potentials_from_elements_at_0_K_eV": {"La": -2.46, "Sr": -2.15}, "in_equilibrium_with": ["elemental Ta", "solid LaScO₃ from the Materials Project", "solid La₃TaO₇ from the Materials Project", "solid La₂ScTaO₇ (structure by analogy)"]}, "unpaired_electrons": {"+1": 0, "0": 1}}, "ground_state": {"method": "r²SCAN", "program": "our DFT code", "energy_above_hull_meV_per_atom": 0, "magnetic_order": "none"}, "notes_on_the_results": {"notes": ["Aligned by the mean electrostatic potential, HSE06's valence-band top lies 0.72 eV below r²SCAN's, and its conduction-band bottom 0.34 eV above r²SCAN's, whose gap is 4.03 eV with the supercell's settings. These values leave out spin–orbit coupling, which narrows the ground state's gap by 0.06 eV. Unless it is said below, a deep level stays put while those edges move, so its depth changes by that edge's shift.", "It isn't known whether the defect can turn negative.", "At a charge of +1, it has 9 O at 2.46 to 3.05 Å, where Sr had 9 O at 2.54 to 3.04 Å. At a charge of 0 the defect has the localised electron. 46% of its orbital is on one Ta, with 13% on one La nearby. The Ta's 6 bonds to O, of 1.97 to 2.01 Å, lengthen by between 0.02 and 0.05 Å. Farther out, one La at 3.40 Å moves most, by 0.13 Å inwards.", "The following capture's numbers are only for information, and aren't settled, since the energy of one of its two charges isn't. At a charge of 0 the defect can capture a hole from the valence-band top, which frees 4.82 eV. The atoms then move, by 2.1 amu^½ Å in mass-weighted distance, and give 0.70 eV to phonons, so the emission peaks at 4.11 eV. Of that relaxation, 0.35 eV is the correction for the cell's size, mostly for the ions' polarisation beyond it. The motion and its forces are only those within the cell. By the forces that set off that motion, the phonons' mean energy is 76 meV, and so the Huang–Rhys factor is 9.3. That makes the band 0.54 eV wide at half its height in the cold, and 0.57 eV at 300 K. The two states' parabolas cross 6.0 eV up, which is the classical barrier to capture without light. Any error in HSE06's gap passes into these energies.", "Where La has a partly filled d or f shell, its levels are less sure, since r²SCAN misplaces such a shell. At a charge of −1 the extra electrons spread widely from each of the search's usual starting structures that settled in PBEsol, whose conduction band lies too low. So four distorted starting structures were relaxed again at a k-point where that band lies 0.21 eV higher. None gave a settled structure with those electrons localised in the gap. A DX centre isn't ruled out.", "At a charge of 0 the electron is loosely trapped. In our tests such ones came out up to 1.1 eV deeper than in HSE06, so that charge's energy and levels aren't settled.", "These numbers aren't settled, and are only for information. With the Fermi level at the valence-band top, the formation energy came out at 0.57 eV at a charge of 0. A localised carrier's energy is from an orbital of the distorted cell without it, and moves with its band edge from r²SCAN to HSE06. Counted from the valence-band top, the runs put the level (+1/0) at 4.82 eV.", "O₂ is taken as no richer than at 1000 K and 1 bar, and all else is at 0 K. With the Fermi level less than 4.25 eV above the valence-band top its energy is below zero, so it would form until it had pushed the Fermi level back."], "on_the_method": {"known_error": "Twenty donors' levels were 0.15 eV from measured ones on average, but the seven deeper than 0.1 eV were 0.4 off and the worst 1.4; formation energies were 0.5 eV off for Schottky and Frenkel pairs, nearly all in halides, and a like calculation of neutral oxygen vacancies was 0.8 eV off."}}, "run_times": {"this_property": ["Our DFT code, r²SCAN single point (20 atoms, 36 k-points): 6 s on 4 vCPUs (Intel Xeon 6975P-C).", "Our DFT code, HSE06 single point with band energies (20 atoms, 24 k-points, bands at 3 k-points): 56 s on 16 vCPUs (AMD EPYC).", "Our DFT code, r²SCAN single point with band energies (20 atoms, 80 k-points, bands at 4 k-points): 27 s on 4 vCPUs (Intel Xeon).", "Our DFT code, r²SCAN DFPT Γ-point phonons, permittivity and Born charges with their ground state (20 atoms, 36 k-points, further k-points of its own for the field's response): 39 s on 16 vCPUs (AMD EPYC).", "pydefect, finite-size charge corrections, 15 runs: 2 to 3 s each on 4 vCPUs (Intel Xeon), summing to 32 s.", "Its runs, timed or not, include those on the perfect crystal, and any on an element, but not those behind its hull of competing phases."]}}